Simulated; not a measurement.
{"step": "Ru(cyclo[CH2CHCHCHCHCH])(C6H6)* → Ru(C6H6)* + cyclo[CH2CHCHCHCHCH]*", "abbreviations": {"C6H6": "benzene, C6H6"}, "face": "CsCl-type RuSi(110)", "about": "Part of a network of reactions for the thermal atomic layer deposition of RuSi on itself. The slab was cut from the crystal at rev-vdW-DF2's lattice (a = 2.931 Å), and is 6.3 Å thick, with its lowest 50% of atoms held and Ru and Si outermost. In rev-vdW-DF2 it had the lowest surface energy of 8 endings of 5 low-index faces that aren't polar, each in its smallest cell, at chemical potentials midway between those of the film's equilibria with its two neighbouring solids. In rev-vdW-DF2's tests of this slab with Cl, CO and an adatom, a finer k-mesh than the energies' moved an energy of adsorption by up to 0.03 eV (1.5%), a wider cell (where the site was the same) by 0.02 eV (1.1%), and more held layers by 0.04 eV (2.2%), where the percentages are of those energies' mean size. The film is taken to be this form of the crystal, though it may grow in another, or be amorphous.", "method": "Plane-wave PAW DFT in our DFT code. rev-vdW-DF2 made the structures and vibrations, from starts that learned potentials proposed, and r²SCAN+rVV10, optB88-vdW and RPBE are single points on those structures. optB88-vdW is close kin to rev-vdW-DF2, so their agreement shows little, and RPBE has no dispersion, so it binds large fragments too weakly. A star marks what is adsorbed. Each fragment is alone in its cell on a clean face, where a film that grows is crowded and rough. Energies are electronic, with no zero-point energy unless they say so. The slab is Ru56Si56, with its lowest 56 atoms held, in a cell of 1.70 nm² by 25 Å, with a dipole correction. Its k-mesh is 2×2 shifted for structures and 3×3 for energies, which are extrapolated from a Gaussian smearing of 0.2 eV. Each energy had a search for lower electronic states. rev-vdW-DF2's also tested for a magnet, and the other methods have spin only where it found one. Wavenumbers are with the slab held still, so by the reduced mass the stretch of a bond to one of its atoms is too low, by up to about half where that atom is much the lighter. Reactants and products are each at their lowest found, and apart, from runs that aren't among those timed here. Atoms count as bonded within 1.22 times the sum of their covalent radii plus 0.1 Å, and hollows of different stacking aren't told apart.", "search": "The learned potential PET-MAD began 32 scans, and refined the lowest, which it also tried at 24 other places. Another learned potential climbed from 32 copies of the lowest tops. DFT tried 1 of the lowest paths, and a lower one may exist. Moves between sites and conformers are taken to be faster than the step. One calculator jumped between all these structures, which is the likely cause of any warning on its trajectory's energy.", "known_errors": ["Against 15 barriers of small molecules on Ru, Rh, Ir and NiAl, derived from measurements (three are those of functionals that match molecular beams, one of them RPBE), the mean absolute error was 0.41 eV (46% of the mean size) in rev-vdW-DF2, 0.50 (55%) in r²SCAN+rVV10, 0.35 (39%) in optB88-vdW and 0.16 (18%) in RPBE. On average rev-vdW-DF2 put the 7 from the gas 0.56 eV (77%) too low, the 5 splittings on the surface 0.29 eV (31%) too low and the 3 recombinations 0.28 eV (22%) too high. In rev-vdW-DF2, 29 differences between them of over 0.2 eV (0.87 on average) were 58% off, and 86% had the right sign. So rev-vdW-DF2 missed our pass mark (0.2 eV and 25%, with differences under 50% off and 85% right in sign). RPBE met it. Trends between faces are barely tested. No measured case had a halogen, a precursor or a large ligand, or was on Mo or a silicide.", "In all 26 whole reactions that were checked against tabulated enthalpies (of metal halides, carbonyls and RuO₄), all four methods put the way from the gaseous precursor to the film too far uphill, by a mean 1.6 to 1.9 eV a molecule (47% to 57% of the mean size). Their spread doesn't show this error, and how it's shared among the steps is unknown.", "A random 162 steps were searched again on PET-MAD alone, about three times as hard and from another seed. In rev-vdW-DF2 its top was over 0.1 eV lower (about 14% of a typical barrier) in 24, and that much higher in 11. Only 10 of the lower ones were converged saddles that lead to the products, and those were at most 0.5 eV lower.", "As a test of the program alone, VASP made r²SCAN+rVV10 single points on the same structures for 1099 steps of smaller fragments without spin. Its barriers differed from our DFT code's by a mean 0.004 eV (0.6% of their mean size), and by at most 0.03."], "outcome": "The top is a saddle that was converged on DFT's forces, with a negative curvature along its mode. DFT relaxations from its two sides gave the structures before and after it. Those could stop at 0.05 eV/Å, so either may be a shelf and no true minimum.", "top_above_the_reactants_eV": {"rev-vdW-DF2": 1.06, "r²SCAN+rVV10": 1.09, "optB88-vdW": 0.94, "RPBE": 0.73, "range": "0.36 eV, 38% of their mean size (0.15 eV without RPBE)"}, "reaction_energy_eV": {"rev-vdW-DF2": -1.2, "r²SCAN+rVV10": -1.41, "optB88-vdW": -1.3, "RPBE": -1.9, "range": "0.70 eV, 48% of their mean size (0.21 eV without RPBE)", "signs": "agree"}, "rates": {"about": "By transition-state theory, at kT/h over the highest in free energy of the top and the two sides, with no tunnelling, diffusion or count of equivalent paths. Where two fragments meet, a constant is per site, and is to be multiplied by both coverages. The adsorbate's atoms vibrate harmonically on a rigid slab, with imaginary modes and those under 50 cm⁻¹ raised to that, which understates the entropy of what is loosely bound.", "°C": [200, 300, 400], "forward": {"rev-vdW-DF2_zero_point_change_to_the_top_eV": -0.07, "rev-vdW-DF2_prefactor_over_the_top_at_300_°C_per_s": "1.1e+14", "log10_rate_constant_per_s": {"rev-vdW-DF2": [3.4, 5.4, 6.7], "r²SCAN+rVV10": [3.1, 5.1, 6.5], "optB88-vdW": [4.7, 6.4, 7.6], "RPBE": [6.8, 8.2, 9.1], "range": [3.7, 3.1, 2.6], "range_without_RPBE": [1.6, 1.3, 1.1]}}, "backward": {"rev-vdW-DF2_zero_point_change_to_the_top_eV": -0.11, "rev-vdW-DF2_prefactor_over_the_top_at_300_°C_per_s": "7.3e+12", "log10_rate_constant_per_s": {"rev-vdW-DF2": [-10.1, -6.1, -3.2], "r²SCAN+rVV10": [-12.7, -8.2, -5.0], "optB88-vdW": [-9.9, -5.8, -3.0], "RPBE": [-14.1, -9.3, -6.0], "range": [4.2, 3.5, 3.0], "range_without_RPBE": [2.8, 2.4, 2.0]}}}, "in_rev-vdW-DF2": {"apart": {"Ru(cyclo[CH2CHCHCHCHCH])(C6H6)*": "Ru to 2 Ru and 2 Si; C to 1 Ru (×6)", "Ru(C6H6)*": "Ru to 2 Ru and 2 Si", "cyclo[CH2CHCHCHCHCH]*": "C to 1 Ru (×4); C to 1 Si"}, "along_the_path": {"before": {"eV_against_the_top_on_the_structures_mesh": -0.53, "parting_Ru1–C2_Å": 2.43, "bonded": "Ru to 2 Ru and 2 Si; C to 1 Ru (×5)"}, "top": {"eV_against_the_top_on_the_structures_mesh": 0.0, "parting_Ru1–C2_Å": 3.52, "bonded": "Ru to 2 Ru and 2 Si; C to 1 Ru (×4)"}, "after": {"eV_against_the_top_on_the_structures_mesh": -0.23, "parting_Ru1–C2_Å": 4.49, "bonded": "Ru to 2 Ru and 2 Si; C to 1 Ru (×4)"}}, "at_the_top": {"bonds_to_the_slab_Å": {"Ru1–Si(s)": [2.31, 2.4], "Ru1–Ru(s)": [2.71, 3.0], "C11–Ru(s)": [2.34], "C13–Ru(s)": [2.35], "C15–Ru(s)": [2.39], "C17–Ru(s)": [2.34]}, "own_bonds_Å": {"C2–C4": 1.41, "C4–C6": 1.39, "C6–C8": 1.5, "C8–C11": 1.51, "C2–C13": 1.45, "C11–C13": 1.41, "C15–C17": 1.41, "Ru1–C19": 2.29, "C17–C19": 1.49, "Ru1–C21": 2.15, "C19–C21": 1.43, "Ru1–C23": 2.18, "C21–C23": 1.43, "Ru1–C25": 2.34, "C15–C25": 1.49, "C23–C25": 1.42}, "bader_charge_e": -0.6, "bader_charges_e": {"Ru1": -0.14, "C2": -0.09, "C4": -0.04, "C6": -0.09, "C8": 0.04, "C11": -0.11, "C13": -0.09, "C15": -0.1, "C17": -0.09, "C19": -0.1, "C21": -0.11, "C23": -0.1, "C25": -0.09}, "work_function_eV": {"clean": 5.13, "with_it": 4.11}, "d_band_centre_of_the_bonded_atoms_when_clean_eV": -1.32, "largest_move_of_a_slab_atom_Å": 0.25, "wavenumbers_cm-1": "42i 73 75 85 89 106 129 146 152 160 168 214 241 276 321 372 389 451 458 514 548 550 563 576 608 657 682 766 775 794 799 834 840 854 876 884 892 910 917 937 942 967 983 994 999 1077 1082 1101 1109 1116 1128 1147 1281 1283 1303 1312 1332 1359 1397 1399 1405 1406 1430 1442 1471 2792 2948 3013 3037 3048 3049 3050 3060 3064 3064 3069 3079 3091", "structure_Å": "Ru1 0.00 0.00 1.72; C2 -0.81 3.32 2.56; H3 -1.30 2.37 2.77; C4 -1.51 4.53 2.66; H5 -2.60 4.51 2.73; C6 -0.85 5.76 2.60; H7 -1.42 6.68 2.76; C8 0.63 5.77 2.82; H9 1.09 6.71 2.48; H10 0.80 5.75 3.92; C11 1.33 4.54 2.27; H12 2.41 4.51 2.44; C13 0.62 3.32 2.31; H14 1.17 2.39 2.47; C15 -1.74 -2.44 2.29; H16 -2.59 -3.09 2.50; C17 -0.44 -2.98 2.24; H18 -0.27 -4.03 2.48; C19 0.65 -2.02 2.56; H20 1.68 -2.38 2.47; C21 0.41 -1.02 3.56; H22 1.22 -0.63 4.18; C23 -0.92 -0.50 3.63; H24 -1.17 0.32 4.31; C25 -1.86 -1.02 2.71; H26 -2.85 -0.56 2.66; Si(s) -1.41 -0.55 -0.03; Si(s) 1.22 1.17 0.02; Ru(s) -1.27 2.02 -0.10; Ru(s) 1.28 -1.48 -0.17; Ru(s) 1.14 3.79 0.07; Ru(s) -1.22 -3.06 0.04"}}, "notes": ["Whatever has over nine atoms other than H is in a wider cell than the rest. Each energy is taken against its own cell's clean slab."], "run_times": ["a search for a fragment's poses with the learned potential PET-MAD (138 atoms): 1,328 s on 16 vCPUs (AMD EPYC).", "a search for a step's saddles with the learned potential PET-MAD (138 atoms): 3,238 s on 16 vCPUs (AMD EPYC).", "rev-vdW-DF2 search for a saddle and its ends in our DFT code, with the learned potential PET-MAD choosing the steps (138 atoms): 867 s on 16 vCPUs (AMD EPYC).", "rev-vdW-DF2 relaxation of a slab in our DFT code (112 atoms): 51 s on 16 vCPUs (AMD EPYC).", "rev-vdW-DF2 single point on a slab in our DFT code, with a search for lower electronic states, 3 runs (112 to 138 atoms): 32 to 1,317 s each on 16 vCPUs (AMD EPYC, Intel Xeon).", "r²SCAN+rVV10 single point on a slab in our DFT code, with a search for lower electronic states, 2 runs (112 to 138 atoms): 232 to 398 s each on 16 vCPUs (AMD EPYC, Intel Xeon).", "optB88-vdW single point on a slab in our DFT code, with a search for lower electronic states, 2 runs (112 to 138 atoms): 64 to 222 s each on 16 vCPUs (AMD EPYC, Intel Xeon).", "RPBE single point on a slab in our DFT code, with a search for lower electronic states, 2 runs (112 to 138 atoms): 51 to 239 s each on 16 vCPUs (AMD EPYC, Intel Xeon).", "searches for saddles and their ends with a learned potential, and not DFT (138 atoms): 38 s on one shared H100.", "rev-vdW-DF2 force constants of an adsorbate by finite differences in our DFT code, 5 runs (138 atoms): 694 to 3,964 s each on 16 vCPUs (AMD EPYC, Intel Xeon)."]}